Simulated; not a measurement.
{"film": "amorphous InGaZnO₄ of low density (5.24 g/cm³)", "defect": "none", "method": "Plane-wave PAW DFT in VASP 6.6.1, with the potentials In_d, Ga_d_GW, Zn, O and H, at 450 eV, in a periodic amorphous cell of about 72 metal atoms, made self-consistent at the one k-point (¼, ¼, ¼). Each run begins with a rough one in PBEsol, which in a charged cell gives a BRMIX warning, as it starts from neutral atoms. Every run is a single point at a structure that r²SCAN relaxed in our DFT code, in a cell that a learned potential had quenched. r²SCAN and LAK are meta-GGAs, and HSE06 is a screened hybrid. A quadrupole coupling, as NMR sees it, is C_Q = eQV_zz/h, where V_zz is the largest principal value in size of the electric field gradient at the nucleus, with the atoms at rest and no spin. η is that tensor's asymmetry, from 0 to 1, and near 1 the sign of C_Q means little. Q is 2.85783 for ²H, −25.58 for ¹⁷O, 772 for ¹¹⁵In, 107 for ⁷¹Ga and 122 for ⁶⁷Zn, in mb (Pyykkö, Mol. Phys. 116, 1328, 2018), the last good to 8%. The cores are frozen, so their polarisation is left out. Semicore r²SCAN frees the s and p shells under the metals' d shells, with their _sv_GW potentials at 520 eV. In, Ga and Zn count as bonded to O within 2.65, 2.35 and 2.5 Å, and to H within 2.45, 2.2 and 2.25, and H to O within 1.3.", "film's_making": "The film is modelled by 8 cubic, periodic and stoichiometric cells of 168 atoms, with no surface and no hydrogen of their own. A learned potential cooled each from a melt, at 10 K/ps from 1,900 to 700 K, in a swollen box that it then released, which left it less dense, with wider voids. r²SCAN relaxed the cells to zero pressure, though a cube keeps a shear stress of about 1 GPa, and aged them: it put a vacancy (neutral, and +2) or a proton at each O, or a hydride beside each metal atom, relaxed, undid that and relaxed again, and kept any form that was over 0.04 eV lower with no O–O or metal–metal bond. A wider search can still find lower ones. A sputtered or ALD film isn't made so, and its structure may differ.", "known_errors": "Against PySCF's r²SCAN with all electrons in 11 small molecules, the gradients at In, Ga and Zn were on average 10 to 12% too small with the usual potentials, and 2 to 4% with semicore ones, which free the next s and p shells. With either they were about 4% too small at O, and 3% too large at H. In four cells of amorphous InGaZnO₄, semicore potentials raised In's by 10%, Ga's by 9% and Zn's by 4%. No value here is corrected for that. In five defects' cells with the usual potentials, a cutoff of 600 eV or four k-points moved an element's in r²SCAN by under 1% on average. No larger cell was tried, and no second code has repeated a film.", "lab_check": "Against seven measured couplings of Zn, Ga and O in crystalline oxides and hydroxides, r²SCAN's median miss was 20%, which misses our bar of 15%, LAK's 20% and HSE06's 18%. r²SCAN's were 20 to 26% too small at three Ga, 43% at the one Zn, and up to 17% too large at three O. With semicore potentials, which we tried afterwards, its median miss was 18%. We found none at In or H, or in a film.", "series": "Quadrupole couplings: perfect cells of amorphous InGaZnO₄ of low density (5.24 g/cm³)", "cell": {"name": "cell 6", "atoms": "In24 Ga24 Zn24 O96", "side_Å": 13.49, "film's_density_g/cm³": 5.24}, "¹¹⁵In": {"columns": "the atom (and its neighbours), its shortest and longest bonds in Å, C_Q in MHz in r²SCAN, LAK, HSE06 and semicore r²SCAN, and η in r²SCAN", "rows": ["0 (6 O) 2.08 2.26 -206 -204 -219 -224 0.47", "1 (5 O) 2.08 2.31 349 343 366 383 0.59", "2 (5 O) 2.01 2.51 284 282 298 298 0.32", "3 (5 O) 2.02 2.26 -350 -348 -371 -361 0.44", "4 (5 O) 2.06 2.29 -169 -167 -179 188 0.99", "5 (5 O) 2.09 2.17 -124 -122 -132 -129 0.87", "6 (5 O) 2.08 2.19 -231 -228 -247 -268 0.97", "7 (6 O) 2.07 2.65 297 294 313 320 0.62", "8 (6 O) 2.09 2.28 -192 -192 -203 -214 0.64", "9 (5 O) 2.07 2.26 93 92 97 107 0.29", "10 (5 O) 2.06 2.20 -92 -90 -98 -97 0.85", "11 (6 O) 2.09 2.33 -191 -190 -200 -205 0.73", "12 (5 O) 2.03 2.28 -387 -385 -409 -406 0.36", "13 (6 O) 2.06 2.24 -75 -74 -79 -76 0.77", "14 (5 O) 2.07 2.18 269 264 283 303 0.52", "15 (6 O) 2.07 2.39 220 218 231 242 0.75", "16 (5 O) 2.07 2.24 75 74 79 81 0.65", "17 (5 O) 2.03 2.47 226 224 237 229 0.64", "18 (5 O) 2.01 2.30 -323 -319 -345 -353 0.70", "19 (6 O) 2.14 2.29 100 98 106 103 0.29", "20 (5 O) 2.07 2.25 -298 -293 -315 -323 0.59", "21 (5 O) 2.05 2.22 155 153 163 177 0.26", "22 (6 O) 2.09 2.24 145 143 153 138 0.39", "23 (5 O) 2.01 2.48 385 379 404 436 0.83"], "mean_size_of_C_Q_MHz": {"all": {"r²SCAN": 218, "LAK": 216, "HSE06": 230, "semicore r²SCAN": 236}, "the 16 with 5 O": {"r²SCAN": 238, "LAK": 235, "HSE06": 252, "semicore r²SCAN": 259}, "the 8 with 6 O": {"r²SCAN": 178, "LAK": 177, "HSE06": 188, "semicore r²SCAN": 190}}}, "⁷¹Ga": {"columns": "the atom (and its neighbours), its shortest and longest bonds in Å, C_Q in MHz in r²SCAN, LAK, HSE06 and semicore r²SCAN, and η in r²SCAN", "rows": ["24 (4 O) 1.81 1.95 23.6 23.6 24.5 25.8 0.79", "25 (4 O) 1.82 1.86 11.9 11.9 12.4 12.9 0.88", "26 (4 O) 1.80 1.91 -19.2 -19.2 -20.3 -21.0 0.78", "27 (4 O) 1.84 1.86 10.6 10.5 11.0 11.4 0.72", "28 (4 O) 1.83 1.85 -14.2 -14.3 -14.9 -15.7 0.89", "29 (4 O) 1.81 1.87 -12.1 -12.1 -12.8 -13.6 0.43", "30 (4 O) 1.84 1.92 15.5 15.5 16.1 16.1 0.39", "31 (4 O) 1.80 1.92 26.9 27.0 28.0 29.2 0.28", "32 (5 O) 1.87 2.17 5.6 5.7 5.8 6.2 0.88", "33 (4 O) 1.79 1.86 13.4 13.6 14.0 14.8 0.62", "34 (5 O) 1.87 2.05 -8.1 -8.3 -8.6 -9.1 0.47", "35 (5 O) 1.87 2.22 -21.2 -21.4 -22.0 -23.3 0.30", "36 (4 O) 1.81 1.99 24.7 24.8 25.9 26.6 0.39", "37 (4 O) 1.81 1.90 -15.4 -15.3 -16.1 -16.7 0.16", "38 (4 O) 1.81 1.85 10.7 10.7 11.2 11.7 0.86", "39 (4 O) 1.82 1.87 15.8 15.8 16.4 17.3 0.40", "40 (4 O) 1.83 1.92 13.2 13.2 13.7 14.7 0.93", "41 (4 O) 1.82 1.88 11.5 11.4 12.0 12.0 0.69", "42 (4 O) 1.80 1.89 14.6 14.5 15.1 16.1 0.92", "43 (4 O) 1.80 1.96 -24.9 -25.0 -26.0 -26.8 0.79", "44 (4 O) 1.83 1.89 -18.2 -18.2 -19.0 -19.2 0.14", "45 (4 O) 1.81 1.89 13.7 13.7 14.3 14.4 0.78", "46 (4 O) 1.82 1.87 12.6 12.6 13.1 14.1 0.35", "47 (4 O) 1.82 1.90 -18.9 -18.8 -19.7 -20.4 0.62"], "mean_size_of_C_Q_MHz": {"all": {"r²SCAN": 15.7, "LAK": 15.7, "HSE06": 16.4, "semicore r²SCAN": 17.0}, "the 21 with 4 O": {"r²SCAN": 16.3, "LAK": 16.3, "HSE06": 17.0, "semicore r²SCAN": 17.6}, "the 3 with 5 O": {"r²SCAN": 11.7, "LAK": 11.8, "HSE06": 12.1, "semicore r²SCAN": 12.9}}}, "⁶⁷Zn": {"columns": "the atom (and its neighbours), its shortest and longest bonds in Å, C_Q in MHz in r²SCAN, LAK, HSE06 and semicore r²SCAN, and η in r²SCAN", "rows": ["48 (4 O) 1.91 2.07 35.0 35.5 35.5 36.0 0.17", "49 (3 O) 1.83 1.93 53.2 54.0 53.9 55.5 0.42", "50 (5 O) 2.00 2.27 28.1 28.7 28.3 29.6 0.28", "51 (5 O) 2.01 2.18 17.0 17.5 17.3 18.4 0.51", "52 (3 O) 1.87 1.94 47.1 47.9 48.0 49.2 0.48", "53 (4 O) 1.89 2.11 27.4 27.7 -28.1 -28.7 0.96", "54 (4 O) 1.95 2.03 -13.9 -14.2 -14.2 -14.9 0.96", "55 (4 O) 1.90 2.10 22.9 23.5 23.6 24.0 0.80", "56 (4 O) 1.94 2.10 17.4 17.6 17.9 17.8 0.90", "57 (4 O) 1.96 2.12 10.4 10.6 10.9 10.2 0.80", "58 (4 O) 1.92 2.04 -18.2 -18.3 -18.7 -19.2 0.86", "59 (4 O) 1.91 2.22 26.5 27.1 27.4 27.4 0.44", "60 (4 O) 1.94 2.10 26.5 27.0 26.8 27.9 0.28", "61 (4 O) 1.90 2.30 36.9 37.5 37.4 38.5 0.47", "62 (4 O) 1.90 2.13 26.5 27.0 27.0 27.4 0.42", "63 (3 O) 1.80 2.04 -49.2 -48.4 -52.7 -51.1 0.90", "64 (4 O) 1.90 2.14 30.8 31.3 31.3 30.9 0.30", "65 (4 O) 1.86 2.37 36.5 37.2 37.6 37.5 0.74", "66 (4 O) 1.95 2.08 -17.8 -18.1 -18.5 -19.2 0.68", "67 (4 O) 1.95 2.05 20.1 20.5 20.5 20.5 0.92", "68 (4 O) 1.87 2.10 29.9 30.3 -31.2 30.4 0.99", "69 (4 O) 1.89 2.14 26.3 26.8 27.1 26.9 0.78", "70 (4 O) 1.97 2.12 33.4 34.0 33.6 35.6 0.05", "71 (5 O) 2.00 2.27 -10.6 -10.9 -10.8 -11.0 0.82"], "mean_size_of_C_Q_MHz": {"all": {"r²SCAN": 27.6, "LAK": 28.0, "HSE06": 28.3, "semicore r²SCAN": 28.7}, "the 3 with 3 O": {"r²SCAN": 49.9, "LAK": 50.1, "HSE06": 51.5, "semicore r²SCAN": 51.9}, "the 18 with 4 O": {"r²SCAN": 25.3, "LAK": 25.8, "HSE06": 25.9, "semicore r²SCAN": 26.3}, "the 3 with 5 O": {"r²SCAN": 18.6, "LAK": 19.1, "HSE06": 18.8, "semicore r²SCAN": 19.7}}}, "¹⁷O": {"columns": "the atom (and its neighbours), its shortest and longest bonds in Å, C_Q in MHz in r²SCAN, LAK, HSE06 and semicore r²SCAN, and η in r²SCAN", "rows": ["72 (In2Ga) 1.86 2.16 4.25 3.91 4.49 4.26 0.89", "73 (InGaZn) 1.81 2.06 4.45 4.10 4.67 4.44 0.59", "74 (Ga2Zn) 1.83 2.04 5.17 4.76 5.37 5.19 0.69", "75 (In4) 2.14 2.22 1.81 1.59 1.97 1.80 0.90", "76 (InGa2) 1.82 2.24 5.06 4.71 5.26 5.06 0.65", "77 (InGaZn) 1.82 2.14 5.27 4.92 5.46 5.28 0.25", "78 (In3Ga) 1.92 2.47 3.75 3.49 3.99 3.76 0.60", "79 (In2Ga) 1.88 2.14 3.98 -3.64 4.24 3.98 0.95", "80 (In3Zn) 2.05 2.33 2.50 2.29 2.67 2.49 0.92", "81 (In3Zn) 2.04 2.24 2.04 1.99 2.08 2.02 0.84", "82 (In2Zn2) 1.92 2.17 3.32 3.15 3.47 3.31 0.75", "83 (In3Ga) 1.87 2.34 1.73 1.59 1.83 1.73 0.85", "84 (In2Zn) 1.95 2.07 4.28 3.91 4.52 4.26 0.68", "85 (In2Ga) 1.84 2.09 2.78 2.50 2.95 2.77 0.33", "86 (Ga2Zn) 1.84 1.92 4.37 4.04 4.50 4.36 0.30", "87 (InGaZn2) 1.88 2.48 3.57 3.31 3.77 3.57 0.92", "88 (InGa2Zn) 1.87 2.37 2.71 2.57 -2.80 2.73 0.97", "89 (GaZn2) 1.81 1.98 5.40 4.89 5.57 5.40 0.39", "90 (InGaZn) 1.84 2.08 4.91 4.42 5.11 4.89 0.68", "91 (Ga2Zn2) 1.96 2.07 1.77 1.65 1.82 1.76 0.72", "92 (In3Zn) 2.08 2.27 -2.20 -2.15 -2.24 -2.20 0.64", "93 (GaZn2) 1.81 1.95 4.08 -3.69 4.25 4.08 0.98", "94 (In2Ga) 1.87 2.15 4.22 3.96 4.44 4.22 0.87", "95 (In3Ga) 1.89 2.29 2.26 2.12 2.37 2.24 0.28", "96 (InGa2) 1.86 2.17 4.68 4.40 4.77 4.67 0.32", "97 (GaZn2) 1.83 1.97 5.20 4.83 5.35 5.19 0.42", "98 (InGaZn) 1.84 2.05 4.48 4.11 4.68 4.48 0.16", "99 (In2Ga) 1.84 2.10 5.38 4.82 5.67 5.38 0.25", "100 (InGaZn) 1.85 2.08 5.05 4.63 5.26 5.04 0.43", "101 (Ga2Zn) 1.80 2.14 -3.87 -3.64 -4.00 -3.89 0.83", "102 (In2Ga) 1.84 2.18 3.31 3.12 3.42 3.30 0.14", "103 (Ga3Zn) 1.84 2.27 -2.51 -2.40 -2.60 -2.53 0.28", "104 (InGaZn2) 1.91 2.17 2.82 2.59 2.89 2.80 0.96", "105 (InZn2) 1.80 2.12 2.60 -2.39 2.73 2.62 0.97", "106 (InZn2) 1.90 2.01 5.76 5.21 6.00 5.72 0.65", "107 (InGaZn2) 1.85 2.51 1.50 1.44 1.58 1.51 0.43", "108 (Ga2Zn) 1.82 2.00 4.43 4.10 4.54 4.42 0.92", "109 (InGaZn) 1.80 2.09 4.62 4.26 4.80 4.62 0.94", "110 (InGaZn) 1.83 2.16 5.05 4.70 5.24 5.04 0.46", "111 (InGaZn2) 1.91 2.27 -3.76 -3.61 -3.86 -3.76 0.17", "112 (InGa2) 1.82 2.26 5.67 5.30 5.87 5.68 0.55", "113 (Ga2Zn) 1.83 1.89 5.72 5.23 5.93 5.73 0.13", "114 (GaZn2) 1.82 2.07 4.56 4.12 4.73 4.57 0.22", "115 (In3Ga) 1.89 2.26 -2.41 -2.31 -2.47 -2.40 0.77", "116 (InGaZn2) 1.87 2.09 3.24 2.99 3.41 3.24 0.18", "117 (InGa2Zn) 1.90 2.27 -3.32 -3.18 -3.44 -3.33 0.36", "118 (In2Zn) 1.91 2.14 3.72 3.40 3.94 3.71 0.84", "119 (In2Ga) 1.95 2.07 5.43 4.94 5.73 5.45 0.46", "120 (InZn2) 1.83 2.11 5.12 4.66 5.36 5.10 0.35", "121 (GaZn2) 1.81 1.93 4.82 4.29 5.01 4.82 0.49", "122 (InGaZn) 1.79 2.15 3.96 3.63 4.14 3.96 0.57", "123 (In2Zn2) 1.95 2.24 1.74 1.61 1.86 1.74 0.33", "124 (InGaZn) 1.83 2.13 5.18 4.93 5.28 5.16 0.33", "125 (GaZn2) 1.90 1.96 -2.83 -2.69 -2.95 -2.82 0.85", "126 (InZn2) 1.91 2.01 -4.64 -4.31 -4.90 -4.63 0.93", "127 (InGaZn) 1.85 2.01 4.97 4.49 5.18 4.98 0.37", "128 (InGa2) 1.86 2.25 5.74 5.35 5.91 5.73 0.80", "129 (InGa2) 1.87 2.07 4.88 4.45 5.10 4.88 0.32", "130 (In2GaZn) 1.84 2.30 -2.91 -2.68 -3.06 -2.92 0.82", "131 (InGa2) 1.81 2.08 5.11 4.73 5.35 5.11 0.22", "132 (In2GaZn) 2.05 2.18 -1.97 -1.94 -2.07 -1.95 0.88", "133 (GaZn2) 1.83 2.04 4.44 4.03 4.59 4.45 0.96", "134 (Ga2Zn) 1.81 2.12 5.55 5.11 5.74 5.55 0.15", "135 (In2GaZn) 1.91 2.25 2.45 2.25 2.58 2.45 0.60", "136 (Ga3) 1.82 1.90 5.43 5.01 5.64 5.44 0.13", "137 (InGaZn) 1.80 2.17 5.41 5.02 5.62 5.41 0.47", "138 (In3) 2.07 2.15 4.72 4.31 4.97 4.71 0.55", "139 (In2Zn2) 1.99 2.19 -1.45 -1.37 -1.56 -1.44 0.51", "140 (In2Zn2) 1.95 2.18 2.86 2.64 3.00 2.84 0.76", "141 (InGa2) 1.82 2.25 4.90 4.51 5.17 4.93 0.53", "142 (InGaZn) 1.83 2.06 5.10 4.78 5.28 5.10 0.52", "143 (InZn3) 1.94 2.14 2.71 2.33 2.90 2.71 0.43", "144 (Ga2Zn) 1.81 1.96 5.49 5.08 5.70 5.50 0.34", "145 (In2Zn2) 1.90 2.17 2.03 1.97 2.12 2.03 0.55", "146 (In3) 2.03 2.09 5.70 5.18 6.03 5.69 0.45", "147 (InGaZn) 1.85 2.21 4.87 4.48 5.07 4.89 0.33", "148 (In2Ga) 1.97 2.08 4.80 4.35 5.10 4.81 0.23", "149 (In3Zn) 2.03 2.29 -2.66 -2.39 -2.89 -2.64 0.77", "150 (In2Ga) 1.85 2.08 4.49 4.13 4.72 4.49 0.54", "151 (Ga2Zn2) 1.87 2.27 4.58 4.31 4.67 4.58 0.82", "152 (In4) 2.14 2.31 3.09 2.90 3.29 3.08 0.38", "153 (In2GaZn) 1.87 2.39 -3.69 -3.48 -3.83 -3.70 0.53", "154 (Ga2Zn) 1.83 1.94 5.35 4.91 5.53 5.36 0.54", "155 (InGa2) 1.83 2.26 5.22 4.88 5.47 5.24 0.38", "156 (InGa2) 1.82 2.15 5.52 5.11 5.78 5.54 0.30", "157 (InGaZn) 1.82 2.11 3.24 2.97 3.42 3.24 0.62", "158 (InGaZn2) 1.96 2.19 -1.58 -1.69 -1.56 -1.57 0.56", "159 (In2Ga) 1.82 2.19 3.54 3.21 3.71 3.55 0.81", "160 (In2GaZn) 1.82 2.65 -4.23 -3.90 -4.49 -4.24 0.32", "161 (In2GaZn) 1.91 2.16 -2.09 -1.99 -2.17 -2.09 0.31", "162 (InZn2) 1.89 2.08 5.29 4.87 5.48 5.29 0.44", "163 (InGaZn2) 1.80 2.30 3.68 3.40 3.84 3.67 0.53", "164 (In2Zn2) 2.01 2.19 -1.79 -1.61 -1.91 -1.77 0.91", "165 (InGaZn) 1.80 2.17 4.34 4.11 4.43 4.34 0.96", "166 (In3) 2.06 2.11 4.99 4.47 5.27 5.00 0.19", "167 (Ga2Zn) 1.82 2.01 4.25 3.88 4.43 4.26 0.42"], "mean_size_of_C_Q_MHz": {"all": {"r²SCAN": 3.96, "LAK": 3.66, "HSE06": 4.13, "semicore r²SCAN": 3.96}, "the 61 with 3 metals": {"r²SCAN": 4.72, "LAK": 4.34, "HSE06": 4.92, "semicore r²SCAN": 4.72}, "the 35 with 4 metals": {"r²SCAN": 2.65, "LAK": 2.48, "HSE06": 2.77, "semicore r²SCAN": 2.65}}}, "run_times": ["r²SCAN ground state, with core levels and field gradients, in VASP (168 atoms): 827 s on 16 vCPUs (AMD EPYC).", "LAK ground state, with core levels and field gradients, in VASP (168 atoms): 783 s on 16 vCPUs (AMD EPYC).", "HSE06 ground state, with core levels and field gradients, in VASP (168 atoms): 3,754 s on 16 vCPUs (AMD EPYC).", "semicore r²SCAN ground state, with core levels and field gradients, in VASP (168 atoms): 3,729 s on 16 vCPUs (AMD EPYC)."]}